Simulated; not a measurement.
{"formula": "LiBa2ReN4", "space_group": "P2_1/m", "property": "point defect", "of": {"defect": "Mo on Re's site"}, "method": {"name": "r²SCAN supercell at one k-point, searched from several starting structures in PBEsol, relaxed in VASP, given its energies by single points in our DFT code, corrected for its size, and set against HSE06's band edges", "program": "VASP 6.6.1 for the supercells' structures, with our DFT code for their energies, our DFT code for the band edges and the permittivity, and pydefect 0.10.1 for the correction", "known_error": "Twenty-four acceptors' levels were 0.26 eV from measured ones on average, and mostly too deep; formation energies were 0.5 eV off for Schottky and Frenkel pairs, nearly all in halides, and a like calculation of neutral oxygen vacancies was 0.8 eV off. All those tests but the oxygen vacancies' had VASP's energies for the supercells, and not our DFT code's. The cells weren't relaxed again in our DFT code, which would usually change the energies only slightly. A capture's relaxation and emission peak are more sensitive to that."}, "notes": ["Charges from +3 to −1 were calculated, in a supercell of 64 atoms whose images lie 10.1 Å apart. There, at one mean-value k-point, away from Γ, VASP relaxed 16 defect structures with PBEsol, and then, with r²SCAN, the best at each charge that the defect held. A relaxation stops, often at its first step in the second functional, once it is predicted to gain under 4 meV more in the first or 8 meV in the second, and that gain is counted. One that runs out of steps may have up to 50 meV left. The size correction (after Kumagai and Oba) uses a static permittivity of 12.5 to 14.1 by axis.", "Where Mo has a partly filled d or f shell, its levels are less sure, since r²SCAN misplaces such a shell.", "The remaining notes are on the crystal's structure and ground state.", "The gap in r²SCAN is typically 20 to 30% too narrow, by our tests."], "caution": "Some of these results are doubtful; see the notes after them.", "values": {"host_band_gap_eV": 2.82, "stable_charges": null, "transition_levels": [{"charges": "+3/+1", "above_valence_band_eV": null, "below_conduction_band_eV": null}, {"charges": "+1/0", "above_valence_band_eV": null, "below_conduction_band_eV": null}, {"charges": "0/-1", "above_valence_band_eV": null, "below_conduction_band_eV": null}], "formation_energy_with_fermi_level_at_valence_band_top_eV": {"+3": null, "+2": null, "+1": null, "0": 1.44, "-1": 2.4}, "formation_energy_with_fermi_level_in_mid_gap_eV": 0.99, "growth_for_these_energies": {"favours_the_defect": "most", "chemical_potentials_from_elements_at_0_K_eV": {"Mo": -0.66, "Re": -0.55}, "in_equilibrium_with": ["N₂ gas at 1000 K and 1 bar", "solid Ba₃MoN₄ from the Materials Project", "solid Li₆MoN₄ from the Materials Project", "solid LiBa₄Mo₂N₇ from the Materials Project"]}, "unpaired_electrons": {"+3": null, "+1": 0, "0": 1, "-1": 0}, "capture_of_a_carrier": {"charge_before": 0, "captures": "electron", "zero_phonon_line_eV": 1.86, "relaxation_energy_eV": 0.54, "mean_phonon_energy_meV": 50, "huang_rhys_factor": null, "classical_barrier_to_nonradiative_capture_eV": null, "emission_peak_if_radiative_eV": 1.31, "emission_width_at_300_K_eV": 0.45}}, "structure": {"cell": {"a": 6.54, "b": 6.002, "c": 7.485, "beta": 109.71}, "sites": [["Li", "2e", 0.15, 0.25, 0.3644], ["Ba", "2e", 0.6912, 0.25, 0.4217], ["Ba", "2e", 0.7647, 0.25, 0.946], ["Re", "2e", 0.2073, 0.25, 0.7861], ["N", "2e", 0.3727, 0.25, 0.0337], ["N", "2e", 0.3793, 0.25, 0.6343], ["N", "4f", 0.032, 0.0077, 0.7347]], "relaxed_in": "r²SCAN", "starting_structure": "a calculated one from the Materials Project"}, "ground_state": {"method": "r²SCAN", "program": "our DFT code", "energy_above_hull_meV_per_atom": 0, "magnetic_order": "none"}, "notes_on_the_results": {"notes": ["Aligned by the mean electrostatic potential, HSE06's valence-band top lies 0.46 eV below r²SCAN's, and its conduction-band bottom 0.23 eV above r²SCAN's, whose gap is 2.13 eV with the supercell's settings. These values leave out spin–orbit coupling, which hardly changes the ground state's gap. Unless it is said below, a deep level stays put while those edges move, so its depth changes by that edge's shift.", "The formation energies and levels are from single points in our DFT code with r²SCAN, at the same k-point, on the structures that VASP relaxed: the perfect cell's and the defect's at charges of +3, +2, +1, 0 and −1. The elements' energies are our DFT code's too, as the chemical potentials are. The structures, the spins, the orbitals that decide which states count and the relaxation that follows a capture are VASP's. So are r²SCAN's own gap and band edges above.", "At a charge of −1, it has 4 N at 1.84 to 1.91 Å, where Re had 4 N at 1.80 to 1.85 Å. At a charge of 0, with one unpaired electron and 44% of the atoms' spin on one N, it has 4 N at 1.83 to 1.90 Å, where Re had 4 N at 1.80 to 1.85 Å. At a charge of +3, it has 4 N at 1.76 to 2.10 Å, where Re had 4 N at 1.80 to 1.85 Å, and lies 1.2 Å off the site, and one N atom has moved 1.5 Å off its site, and two N have formed a bond of 1.26 Å.", "At a charge of 0 the defect can capture an electron from the conduction-band bottom, which frees 1.86 eV. The atoms then move, by 2.9 amu^½ Å in mass-weighted distance, and give 0.54 eV to phonons, so the emission peaks at 1.31 eV. Of that relaxation, 0.24 eV is the correction for the cell's size, mostly for the ions' polarisation beyond it. The motion and its forces are only those within the cell. By the forces that set off that motion, the phonons' mean energy is 50 meV. That makes the band 0.39 eV wide at half its height in the cold, and 0.45 eV at 300 K. The classical barrier to capture and the Huang–Rhys factor are too sensitive to the small forces that were left on the initial structure to be given. Any error in HSE06's gap passes into these energies. Stiff modes rule the phonons' mean energy, so a Huang–Rhys factor made from it would be a lower bound. This isn't the light of a transition within Mo's own d or f shells, which wasn't calculated. In our tests in GaN, this method's emission peaks were 0.15 to 0.9 eV too low.", "The closed shell at a charge of +1 came out unstable beside a stable open one, from whose structure it wasn't started. So a lower form or spin of it may have been missed, and its energy and levels aren't settled.", "These numbers aren't settled, and are only for information. With the Fermi level at the valence-band top, the formation energy came out at 2.06 eV at a charge of +1.", "N₂ is taken as no richer than at 1000 K and 1 bar, and all else is at 0 K. With the Fermi level near enough to the valence-band top, or less than 0.42 eV below the conduction-band bottom, its energy is below zero, so it would form until it had pushed the Fermi level back.", "The size correction reaches 1.6 eV, so the energy at a charge of +3 is less sure. Its structure at a charge of +1 isn't described here, and may differ by bonds that are broken or made. This Mo has no valence electron left to give once the defect's charge is −1, so at +3 the further holes are on the host's atoms. Only the nearest neighbours are listed, so longer bonds may be left out. HSE06 often makes so wide a gap too narrow, by a few tenths of an eV or, in the widest, by over 2 eV, so levels may lie further from one edge or both than is given, and one just inside the true gap may be missed. The edges' error also passes into the formation energies of charged states, and of those with a shallow or localised carrier.", "With two or more holes, this defect may have a lower structure than the search found, since the atoms around it can then bond or move in more ways than were tried. So the values that this is likeliest to change aren't given, and the others are for the structures that were found."]}, "run_times": {"this_property": ["Our DFT code, r²SCAN single point (16 atoms, 36 k-points): 10 s on 4 vCPUs (AMD EPYC).", "Our DFT code, HSE06 single point with band energies (16 atoms, 36 k-points, bands at 2 k-points): 1.7 min on 16 vCPUs (AMD EPYC).", "Our DFT code, r²SCAN single point with band energies (16 atoms, 80 k-points, bands at 4 k-points): 13 s on 4 vCPUs (AMD EPYC).", "Our DFT code, r²SCAN DFPT Γ-point phonons, permittivity and Born charges with their ground state (16 atoms, 60 k-points, further k-points of its own for the field's response): 42 s on 16 vCPUs (AMD EPYC).", "pydefect, finite-size charge corrections, 19 runs: 2 to 3 s each on 4 vCPUs (Intel Xeon), summing to 39 s.", "Our DFT code, r²SCAN single point, 6 runs (64 atoms, 1 k-point): from 19 s (charged cell) to 73 s (spin-polarised, charged cell) on 4 vCPUs (Intel Xeon), summing to 4.7 min.", "Its runs, timed or not, include those on the perfect crystal, and any on an element, but not those behind its hull of competing phases."]}}